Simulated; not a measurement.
{"material": "amorphous SiO₂/largely crystalline HfO₂ with an oxide layer of 50% Be and 50% Ga", "family": "dipole layers between amorphous silica and largely crystalline hafnia", "design": {"dopant": "Be", "codopant": "Ga", "share": 50}, "added_cations_1e14_per_cm2": {"Be": 3.63, "Ga": 3.63}, "method": "Learned potentials made this structure. NEP89 quenched the two films, and PET-MAD relaxed them, and then, with every mass set to 25 u, melted the middle of the stack at 5000 K, held it at 3200 K for 4.5 ps, cooled it to 1400 K in 9 ps and then to 100 K, and relaxed it. r²SCAN at 500 eV (PAW, Γ point, dipole correction) then relaxed it for up to 12 steps, towards 0.12 eV/Å. Atoms tagged 0 stayed where the potentials put them, and those tagged 2 moved as one body. The undoped stacks' and crystalline oxides' values were calculated beforehand in the DFT code, with the same PAW files. A threshold shift is the vacuum step of a blank, which is the same stack with a layer of HfO₂, less this stack's.", "check_against_measurements": "This method missed its check: for six elements, differences between mean shifts were 0.32 V off, where 0.25 was allowed and predicting no change gives 0.44. That supports a large change's direction, and not its size. The other quantities are unchecked. No measured shift was compared for Be. No measured shift was compared for Ga.", "limits": "There is no silicon channel, gate metal or fixed charge, and the layer was put at the interface by hand. The potentials have no explicit long-range electrostatics. PET-MAD's energies favour large dipoles more than r²SCAN's do, so it probably exaggerates differences between layers. The slab's free faces can set its gap. The melt's height is fixed by an assumed volume for each oxide, which the added thickness mostly repeats.", "note": "This is one small glass. Its step scatters from glass to glass by 0.6 to 1.2 V, depending on the layer, so only the mean of many is a prediction. A state's shares are as the DFT code divides it among the atoms, and another division would give other shares.", "zero_of_the_shifts": "The blank only adds HfO₂ to HfO₂, which should shift nothing, yet its vacuum step lies 0.26 ± 0.05 V from that of the stack with no layer, for an unknown cause. So the zero of these shifts is unsure by about that much, and those from the blank were mostly more negative than the measured ones.", "threshold_shift_of_all_cells_V": {"mean": 0.03, "standard_error": 0.076, "cells": 126, "mean_from_the_stack_with_no_layer": 0.293}, "r2SCAN": {"vacuum_step_hafnia_less_silica_eV": -2.564, "slab_gap_eV": 2.961, "highest_filled_state_shares": {"Si": 0.02, "O": 0.95, "Hf": 0.0, "Ga": 0.0, "Be": 0.03}, "lowest_empty_state_shares": {"Si": 0.0, "O": 0.4, "Hf": 0.6, "Ga": 0.0, "Be": 0.0}, "threshold_shift_V": 0.651, "largest_force_left_eV_per_angstrom": 0.108, "dopants": {"Be": {"effective_coordination_number": 3.07, "oxygen_bond_angstrom": 1.574, "share_of_its_oxygens_on_Si": 0.5, "share_of_its_oxygens_on_Hf": 0.58}, "Ga": {"effective_coordination_number": 3.75, "oxygen_bond_angstrom": 1.831, "share_of_its_oxygens_on_Si": 0.56, "share_of_its_oxygens_on_Hf": 0.62}}, "Si_O_Si_bridges": 39, "oxygens_on_one_Si": 18, "O_O_bonds": 0}, "structure_from_the_learned_potentials": {"cell_angstrom": [10.5, 10.5, 28.0], "elements": "Si Si O O O O Si Si O Si Si Si O O Si O O O O O Si Si Si O Si Si O O Si Si O Si O O O O O Si Si O O O O O O O O O O O Si O Si O O O Si O O O Si O O O O O O O O Si Si O O O O O O O O Hf Hf O Hf Hf O O Hf O O Hf Hf O O O Hf O O O O O O O Hf O O Hf Hf Hf Hf O O Hf Hf O O O Hf Hf O O O O O O Hf O O Hf Hf O O O O Hf O O Hf O O O Hf O Hf O O O O Ga O O Be Ga Ga O O Be O Be O O Be Ga", "tags": "010100010111011111010101011000001110111100011011101101011010000110011010122222112222222112211212121211111112222112212221112122121212211111221111111111111111111111", "positions_angstrom": [[0.085, 1.847, 6.232], [1.042, 8.116, 9.237], [5.733, 1.923, 8.895], [0.192, 0.797, 10.894], [9.48, 2.924, 5.601], [9.494, 8.159, 6.172], [8.336, 3.964, 6.228], [2.997, 2.445, 11.132], [6.788, 7.422, 5.943], [3.566, 9.914, 13.128], [6.84, 1.171, 9.796], [6.326, 7.315, 15.798], [6.843, 3.628, 5.654], [4.732, 6.445, 12.825], [6.132, 7.241, 12.963], [4.054, 0.515, 14.152], [7.387, 6.252, 13.136], [0.013, 0.643, 17.372], [8.656, 5.58, 6.124], [9.744, 5.393, 12.637], [0.212, 9.227, 6.524], [10.499, 2.388, 11.289], [4.4, 2.756, 8.5], [9.377, 2.335, 12.481], [8.275, 7.118, 6.604], [8.843, 7.321, 9.641], [1.164, 8.998, 10.606], [4.267, 8.167, 5.161], [3.259, 9.254, 5.911], [3.869, 7.798, 8.28], [1.657, 8.867, 5.8], [5.261, 3.991, 5.914], [1.094, 1.666, 14.737], [8.23, 6.181, 10.598], [3.802, 2.633, 12.505], [4.216, 2.88, 5.289], [5.57, 5.923, 15.822], [5.46, 9.04, 10.705], [8.244, 5.456, 12.029], [3.658, 3.283, 9.849], [1.594, 2.156, 5.683], [10.28, 0.24, 6.036], [2.362, 7.375, 8.707], [4.732, 8.071, 9.623], [1.384, 6.658, 13.413], [8.092, 7.309, 8.224], [8.304, 1.456, 9.125], [4.423, 9.634, 11.8], [7.008, 1.574, 11.366], [3.715, 9.208, 7.482], [0.399, 3.02, 15.209], [8.686, 8.84, 10.126], [5.203, 6.975, 5.84], [7.534, 4.031, 11.891], [8.313, 3.641, 7.809], [6.294, 10.141, 9.882], [0.21, 5.591, 13.9], [0.012, 2.103, 7.834], [10.429, 6.964, 9.468], [4.516, 6.73, 7.28], [3.172, 1.799, 5.96], [5.078, 5.465, 5.215], [3.427, 1.845, 7.571], [1.459, 2.996, 11.52], [9.866, 3.315, 10.087], [3.462, 0.288, 5.404], [4.916, 3.97, 7.527], [6.423, 8.15, 11.667], [7.879, 1.292, 17.003], [9.313, 2.744, 8.702], [7.733, 2.528, 12.448], [0.502, 9.185, 8.142], [0.448, 2.581, 19.122], [4.367, 4.281, 21.026], [1.89, 2.526, 22.784], [4.699, 6.031, 22.838], [9.949, 2.524, 22.838], [1.89, 6.028, 22.785], [8.55, 4.337, 17.464], [9.41, 6.206, 17.17], [3.256, 9.528, 21.311], [7.139, 9.529, 22.782], [5.844, 7.777, 22.412], [0.593, 4.273, 22.414], [4.367, 0.779, 21.027], [1.839, 7.778, 20.825], [0.592, 7.774, 22.412], [3.362, 4.295, 17.285], [9.301, 2.824, 15.486], [0.595, 0.774, 22.414], [8.507, 9.527, 21.311], [10.147, 8.011, 17.686], [2.842, 7.909, 17.3], [9.619, 0.775, 21.026], [4.359, 2.403, 17.249], [7.089, 7.774, 20.825], [0.844, 9.197, 15.408], [1.89, 9.526, 22.784], [8.227, 6.224, 19.134], [7.141, 6.029, 22.785], [8.262, 9.51, 18.986], [2.983, 9.625, 19.229], [6.878, 4.221, 18.63], [5.667, 2.541, 18.952], [7.685, 7.354, 16.725], [1.42, 7.721, 18.754], [1.764, 4.164, 18.67], [3.256, 6.03, 21.311], [5.842, 0.777, 22.413], [4.698, 9.527, 22.838], [7.137, 2.526, 22.783], [4.141, 9.588, 17.627], [0.965, 8.712, 13.577], [9.95, 6.025, 22.836], [1.839, 4.277, 20.828], [5.386, 8.095, 16.952], [8.506, 2.524, 21.312], [8.507, 6.025, 21.311], [4.696, 2.53, 22.839], [2.713, 0.588, 17.071], [3.009, 2.41, 19.02], [0.548, 5.789, 18.348], [9.617, 4.273, 21.027], [5.338, 0.654, 17.144], [3.256, 2.529, 21.311], [7.089, 0.776, 20.827], [6.154, 3.4, 16.709], [5.842, 4.278, 22.414], [9.518, 2.466, 17.637], [7.087, 4.278, 20.828], [5.698, 5.968, 18.563], [1.839, 0.779, 20.826], [9.618, 7.776, 21.024], [6.866, 7.765, 18.728], [0.501, 9.548, 19.275], [2.93, 6.028, 19.14], [6.801, 0.798, 18.69], [7.043, 2.26, 13.883], [4.368, 7.779, 21.024], [9.949, 9.524, 22.838], [1.514, 0.78, 18.836], [8.199, 2.469, 19.222], [4.065, 6.243, 17.245], [5.692, 9.492, 19.009], [3.206, 8.506, 13.94], [0.824, 3.425, 16.775], [0.92, 4.175, 14.221], [9.823, 9.698, 11.149], [2.821, 0.96, 10.544], [3.05, 5.74, 15.392], [9.736, 9.351, 18.381], [3.298, 6.654, 13.853], [1.205, 0.34, 15.918], [6.247, 8.087, 14.395], [9.997, 6.107, 15.261], [3.894, 2.044, 13.899], [3.776, 2.867, 15.285], [1.733, 0.042, 11.024], [1.994, 10.2, 12.653], [9.745, 9.143, 12.846], [3.229, 4.235, 15.616], [7.376, 2.492, 15.608]]}, "structure_after_r2SCAN": {"cell_angstrom": [10.5, 10.5, 28.0], "elements": "Si Si O O O O Si Si O Si Si Si O O Si O O O O O Si Si Si O Si Si O O Si Si O Si O O O O O Si Si O O O O O O O O O O O Si O Si O O O Si O O O Si O O O O O O O O Si Si O O O O O O O O Hf Hf O Hf Hf O O Hf O O Hf Hf O O O Hf O O O O O O O Hf O O Hf Hf Hf Hf O O Hf Hf O O O Hf Hf O O O O O O Hf O O Hf Hf O O O O Hf O O Hf O O O Hf O Hf O O O O Ga O O Be Ga Ga O O Be O Be O O Be Ga", "tags": "010100010111011111010101011000001110111100011011101101011010000110011010122222112222222112211212121211111112222112212221112122121212211111221111111111111111111111", "positions_angstrom": [[0.085, 1.847, 6.232], [1.059, 8.13, 9.231], [5.733, 1.923, 8.895], [0.27, 0.823, 10.844], [9.48, 2.924, 5.601], [9.494, 8.159, 6.172], [8.336, 3.964, 6.228], [3.05, 2.492, 11.099], [6.788, 7.422, 5.943], [3.695, 10.011, 13.079], [6.859, 1.186, 9.771], [6.588, 7.467, 15.691], [6.843, 3.628, 5.654], [4.92, 6.494, 12.8], [6.302, 7.313, 12.898], [4.161, 0.602, 14.13], [7.57, 6.342, 13.106], [0.285, 0.802, 17.275], [8.656, 5.58, 6.124], [9.884, 5.421, 12.553], [0.212, 9.227, 6.524], [10.561, 2.406, 11.246], [4.4, 2.756, 8.5], [9.444, 2.326, 12.44], [8.275, 7.118, 6.604], [8.873, 7.337, 9.621], [1.23, 9.024, 10.595], [4.267, 8.167, 5.161], [3.259, 9.254, 5.911], [3.869, 7.798, 8.28], [1.657, 8.867, 5.8], [5.261, 3.991, 5.914], [1.344, 1.8, 14.638], [8.272, 6.175, 10.562], [3.888, 2.676, 12.45], [4.216, 2.88, 5.289], [5.832, 6.072, 15.74], [5.526, 9.063, 10.645], [8.359, 5.481, 11.995], [3.68, 3.347, 9.829], [1.594, 2.156, 5.683], [10.28, 0.24, 6.036], [2.362, 7.375, 8.707], [4.731, 8.086, 9.625], [1.556, 6.746, 13.26], [8.092, 7.309, 8.224], [8.329, 1.459, 9.127], [4.556, 9.726, 11.763], [7.035, 1.606, 11.344], [3.715, 9.208, 7.482], [0.658, 3.155, 15.106], [8.745, 8.85, 10.13], [5.203, 6.975, 5.84], [7.624, 4.065, 11.925], [8.313, 3.641, 7.809], [6.363, 10.145, 9.812], [0.394, 5.685, 13.764], [0.012, 2.103, 7.834], [10.456, 6.973, 9.468], [4.516, 6.73, 7.28], [3.172, 1.799, 5.96], [5.078, 5.465, 5.215], [3.427, 1.845, 7.571], [1.512, 3.023, 11.503], [9.895, 3.335, 10.07], [3.462, 0.288, 5.404], [4.916, 3.97, 7.527], [6.526, 8.186, 11.577], [8.16, 1.438, 16.919], [9.313, 2.744, 8.702], [7.807, 2.538, 12.407], [0.502, 9.185, 8.142], [0.732, 2.75, 19.017], [4.655, 4.452, 20.915], [2.178, 2.696, 22.673], [4.987, 6.202, 22.726], [10.237, 2.694, 22.727], [2.178, 6.199, 22.673], [8.842, 4.506, 17.378], [9.69, 6.366, 17.05], [3.544, 9.698, 21.2], [7.427, 9.7, 22.671], [6.132, 7.948, 22.301], [0.881, 4.444, 22.302], [4.655, 0.95, 20.916], [2.127, 7.949, 20.714], [0.88, 7.945, 22.301], [3.653, 4.455, 17.207], [9.556, 2.981, 15.39], [0.883, 0.945, 22.302], [8.795, 9.697, 21.199], [10.415, 8.167, 17.602], [3.115, 8.077, 17.199], [9.907, 0.946, 20.915], [4.643, 2.572, 17.151], [7.377, 7.945, 20.714], [1.04, 9.326, 15.335], [2.178, 9.697, 22.673], [8.515, 6.398, 19.028], [7.429, 6.2, 22.674], [8.559, 9.681, 18.892], [3.284, 9.806, 19.124], [7.156, 4.39, 18.518], [5.952, 2.713, 18.864], [7.955, 7.505, 16.61], [1.697, 7.88, 18.644], [2.041, 4.326, 18.56], [3.544, 6.201, 21.2], [6.13, 0.948, 22.302], [4.986, 9.698, 22.726], [7.425, 2.697, 22.671], [4.417, 9.752, 17.512], [1.098, 8.795, 13.511], [10.238, 6.195, 22.724], [2.127, 4.448, 20.716], [5.661, 8.254, 16.846], [8.794, 2.695, 21.201], [8.794, 6.196, 21.199], [4.984, 2.701, 22.728], [2.972, 0.732, 16.964], [3.293, 2.57, 18.913], [0.837, 5.945, 18.219], [9.905, 4.444, 20.916], [5.608, 0.824, 17.067], [3.544, 2.7, 21.199], [7.377, 0.947, 20.715], [6.443, 3.557, 16.622], [6.129, 4.449, 22.303], [9.795, 2.625, 17.536], [7.375, 4.449, 20.717], [5.978, 6.135, 18.466], [2.127, 0.95, 20.715], [9.906, 7.947, 20.912], [7.146, 7.927, 18.615], [0.789, 9.709, 19.176], [3.203, 6.202, 19.039], [7.074, 0.958, 18.59], [7.168, 2.263, 13.863], [4.656, 7.95, 20.913], [10.237, 9.695, 22.726], [1.792, 0.943, 18.723], [8.488, 2.627, 19.121], [4.33, 6.408, 17.126], [5.975, 9.644, 18.904], [3.361, 8.598, 13.887], [1.104, 3.579, 16.663], [1.15, 4.302, 14.103], [9.899, 9.727, 11.113], [2.894, 1.011, 10.496], [3.268, 5.881, 15.319], [10.024, 9.519, 18.278], [3.448, 6.763, 13.742], [1.47, 0.464, 15.802], [6.453, 8.226, 14.287], [10.231, 6.25, 15.134], [4.044, 2.132, 13.846], [4.018, 3.012, 15.205], [1.806, 0.094, 10.973], [2.116, 10.282, 12.606], [9.865, 9.198, 12.827], [3.489, 4.385, 15.54], [7.639, 2.609, 15.524]]}, "run_times": ["melt and quench of 2 cells with the learned potential PET-MAD, 64 runs (162 atoms): 2,162 to 5,181 s each on 4 vCPUs (AMD EPYC, Intel Xeon).", "r²SCAN relaxation, 127 runs (162 atoms): 99 to 544 s each on 16 vCPUs (AMD EPYC, Intel Xeon).", "HSE06 single point, 4 runs (162 atoms): 390 to 727 s each on 16 vCPUs (AMD EPYC, Intel Xeon)."]}